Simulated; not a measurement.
{"formula": "Ge2TeS2", "space_group": "Cc", "property": "Seebeck coefficient against doping and temperature", "of": {"carriers": "electrons"}, "method": {"name": "Boltzmann equation at a constant relaxation time, on r²SCAN's bands with spin–orbit coupling and without rVV10", "program": "The DFT code and BoltzTraP2 26.3.1", "known_error": "In our only tests with gaps over 1 eV in r²SCAN, on three oxides and TiCoSb, whose gaps reach 2.2 eV, it fell short of all 14 measured coefficients, typically by a third."}, "notes": ["BoltzTraP2 interpolated the bands from 536 k-points that symmetry leaves distinct, and misses further points near the edges by about 2 meV.", "Each mass is that of one parabolic band with as many electrons and the same conductivity or Seebeck coefficient.", "The values without an axis are for grains of all orientations side by side. In so low a symmetry the axes are the conductivity's principal ones, which are found anew at each doping and temperature.", "While one sign of carrier conducts, the coefficient depends on how the relaxation time changes with energy, and not on its length. The second set of values has scattering in proportion to the density of states, which in doped crystals missed measurements by more, nearly always falling short, and sometimes had the wrong sign.", "The highest power factor is sought among the dopings of 10¹⁷ to 10²¹ per cm³ that give the coefficient the carriers' own sign, and leave the Fermi level within 0.5 eV of the gap.", "Doping only moves the Fermi level in the static crystal's bands, which is crude at 10²¹ per cm³. Phonon drag and polarons are left out, and whether the crystal can be so doped or so heated isn't calculated.", "The remaining notes are on the crystal's structure and ground state.", "The gap in r²SCAN+rVV10 is typically 20 to 30% too narrow, by our tests."], "caution": "Some of these results are doubtful; see the notes after them.", "values": {"net_doping_per_cm3": [1e+18, 1e+19, 1e+20, 1e+21], "seebeck_coefficient_microvolt_per_K": {"300 K": [-562, -367, -196, -69], "600 K": [-680, -482, -289, -117], "900 K": [-724, -531, -335, -146]}, "seebeck_coefficient_with_scattering_by_density_of_states_microvolt_per_K": {"300 K": [-460, -266, -105, -35], "600 K": [-589, -392, -207, -81], "900 K": [-658, -466, -274, -117]}, "seebeck_coefficient_by_axis_microvolt_per_K": {"best conducting": {"300 K": [-566, -371, -199, -66], "600 K": [-679, -481, -287, -112], "900 K": [-720, -526, -330, -140]}, "second": {"300 K": [-562, -367, -193, -65], "600 K": [-676, -478, -285, -116], "900 K": [-720, -531, -335, -151]}, "third": {"300 K": [-542, -348, -182, -95], "600 K": [-694, -497, -308, -144], "900 K": [-747, -552, -355, -163]}}, "conductivity_over_relaxation_time_1e18_per_ohm_m_s": {"300 K": [0.025, 0.25, 2.4, 20], "600 K": [0.022, 0.22, 2.1, 18], "900 K": [0.019, 0.19, 1.9, 17]}, "conductivity_over_relaxation_time_by_axis_1e18_per_ohm_m_s": {"best conducting": {"300 K": [0.046, 0.46, 4.5, 38], "600 K": [0.04, 0.4, 3.9, 34], "900 K": [0.035, 0.35, 3.4, 30]}, "second": {"300 K": [0.02, 0.2, 1.9, 15], "600 K": [0.016, 0.16, 1.6, 13], "900 K": [0.014, 0.14, 1.4, 12]}, "third": {"300 K": [0.01, 0.1, 0.88, 7.2], "600 K": [0.0085, 0.084, 0.82, 7.9], "900 K": [0.0082, 0.081, 0.81, 7.8]}}, "undoped_seebeck_coefficient_microvolt_per_K": {"900 K": -20}, "undoped_seebeck_coefficient_with_scattering_by_density_of_states_microvolt_per_K": {"900 K": 31}, "undoped_seebeck_coefficient_by_axis_microvolt_per_K": {"best conducting": {"900 K": -120}, "second": {"900 K": 251}, "third": {"900 K": -342}}, "undoped_conductivity_over_relaxation_time_1e18_per_ohm_m_s": {"900 K": 0.002}, "undoped_conductivity_over_relaxation_time_by_axis_1e18_per_ohm_m_s": {"best conducting": {"900 K": 0.0033}, "second": {"900 K": 0.002}, "third": {"900 K": 0.00065}}, "undoped_carriers_of_each_sign_per_cm3": {"900 K": 5.3e+16}, "fermi_level_above_the_conduction_band_bottom_eV": {"300 K": [-0.1, -0.03, 0.04, 0.17], "600 K": [-0.26, -0.15, -0.02, 0.15], "900 K": [-0.46, -0.28, -0.1, 0.12]}, "conductivity_mass_in_electron_masses": {"300 K": [1.1, 1.1, 1.2, 1.4], "600 K": [1.3, 1.3, 1.3, 1.5], "900 K": [1.5, 1.5, 1.5, 1.7]}, "seebeck_mass_in_electron_masses": {"300 K": [1.7, 1.7, 2.0, 2.4], "600 K": [2.1, 2.1, 2.2, 2.2], "900 K": [2.1, 2.1, 2.1, 2.0]}, "highest_power_factor_over_relaxation_time_1e10_W_per_m_K2_s": {"300 K": 12, "600 K": 27, "900 K": 37}, "doping_at_that_power_factor_per_cm3": {"300 K": 4e+20, "600 K": 6e+20, "900 K": 7e+20}, "seebeck_coefficient_at_that_power_factor_microvolt_per_K": {"300 K": -118, "600 K": -155, "900 K": -174}, "gap_of_these_bands_eV": 1.37}, "structure": {"cell": {"a": 9.668, "b": 14.206, "c": 6.706, "beta": 135.03}, "sites": [["Ge", "4a", 0, 0.0596, 0], ["Ge", "4a", 0.229, 0.2313, 0.1463], ["Te", "4a", 0.3291, 0.4151, -0.0218], ["S", "4a", 0.3203, 0.0742, 0.2941], ["S", "4a", 0.4578, 0.2965, 0.6099]], "relaxed_in": "r²SCAN+rVV10", "starting_structure": "a calculated one from the Alexandria database"}, "ground_state": {"method": "r²SCAN+rVV10", "program": "dft", "energy_above_hull_meV_per_atom": 159, "magnetic_order": "none"}, "notes_on_the_results": {"notes": ["The bands have a gap of 1.37 eV, against a gap of 1.46 eV without spin–orbit coupling.", "Within 0.3 eV of their bottom, the conduction bands have minima at a point near k = (0.2, 0, −0.52) (2 valleys, in one spin–orbit branch) and at the zone-boundary point k = (0, 0, 0.5) (one valley, in one spin–orbit branch, 0.17 eV higher). Here k is in the reciprocal axes of the conventional cell. Valleys with a barrier of under 15 meV between them count as one. Where the coupling parts the spins, a valley that is named for a point may lie beside it.", "The undoped values hang on the gap, and the coefficient above all on the assumption that electrons and holes have the same relaxation time. At 900 K the two sets disagree even in its sign, so the bands alone don't settle it. At 900 K they hold only for a perfect crystal, since a real one's defects can outnumber so few carriers. At 300 and 600 K the gap is too wide for the sums to give them."]}, "run_times": {"this_property": ["r²SCAN single point, 2 runs (10 atoms): 11 s (32 k-points) and 24 s (128 k-points) on 4 vCPUs (AMD EPYC).", "r²SCAN single point with band energies (10 atoms, 32 k-points, bands at 65 k-points): 6 s on 16 vCPUs (AMD EPYC).", "r²SCAN single point with band energies, 3 runs (10 atoms, 32 k-points): from 15 s (bands at 15 k-points) to 25 s (bands at 51 k-points) on 4 vCPUs (AMD EPYC), summing to 58 s.", "r²SCAN+SOC single point with band energies, 3 runs (10 atoms, 32 k-points): from 33 s (bands at 44 k-points) to 1.8 min (bands at 262 k-points) on 16 vCPUs (AMD EPYC), summing to 4.0 min.", "BoltzTraP2, band interpolation and Boltzmann transport (10 atoms, 16 bands, 536 irreducible k-points): 7 s on 4 vCPUs (AMD EPYC).", "BoltzTraP2, band interpolation and search for valleys (10 atoms, 16 bands, 536 irreducible k-points): 4 s on 4 vCPUs (AMD EPYC).", "Together these used 73 vCPU-minutes."]}}